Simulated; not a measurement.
{"formula": "Ir2NbSi", "space_group": "Cmcm", "property": "Mössbauer parameters", "of": {"nucleus": "193Ir"}, "method": {"name": "r²SCAN", "program": "dft", "known_error": "These runs use's own PAW data, which differ from the ground state's."}, "notes": ["Spin–orbit coupling is left out, which can move the gradients at and beside Ir. In our tests it moved some heavy elements' by next to nothing, and Bi's in Bi₂Se₃ by over half."], "values": {"sites": {"Ir": {"isomer_shift_mm_per_s": 0.26, "quadrupole_splitting_mm_per_s": 1.46, "Vzz_1e21_V_per_m2": 9.3, "asymmetry": 0.3, "Vzz_axis": "along a"}}}, "structure": {"cell": {"a": 3.72, "b": 9.355, "c": 6.788}, "sites": [["Ir", "8f", 0, 0.1378, 0.0438], ["Nb", "4c", 0, 0.4418, 0.25], ["Si", "4c", 0, 0.7232, 0.25]], "relaxed_in": "r²SCAN", "starting_structure": "a calculated one from the Alexandria database"}, "ground_state": {"method": "r²SCAN", "program": "dft", "energy_above_hull_meV_per_atom": 67, "magnetic_order": "none"}, "notes_on_the_results": {"notes": ["The parameters are for atoms at rest. Velocities are for the γ ray of 73 keV. The splitting has the sign of eQVzz, for the ground level's tabulated quadrupole moment Q of +751 mb (Stone, IAEA, INDC(NDS)-0833, 2021).", "By Löwdin's projections in the DFT code, Ir's d orbitals hold 8.01 electrons, and dxy + dx²−y² − (dxz + dyz)/2 − dz² is −0.04, with z along the axis of Vzz. These counts move charge from anions to cations, so they compare only between sites with like neighbours, and to about 0.03 electron. A positive imbalance makes Vzz more positive, but uneven p orbitals, which aren't counted, often outweigh it.", "The isomer shift is against Ir metal, from the density at the nucleus by a straight line that is fitted to the measured shifts of 7 sites. So few sites make the known error itself unsure, and five of them are complex ions, which we calculated in salts of our own choice."]}, "run_times": {"this_property": ["r²SCAN single point with electric field gradients (8 atoms, 3,402 k-points): 1.7 min on 4 vCPUs (Intel Xeon).", "r²SCAN single point with electric field gradients on a coarser k-mesh as a check (8 atoms, 1,728 k-points): 65 s on 4 vCPUs (Intel Xeon).", "r²SCAN single point (8 atoms, 800 k-points): 28 s on 4 vCPUs (AMD EPYC).", "Together these used 13 vCPU-minutes."]}}